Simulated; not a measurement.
{"formula": "Y2RuZn2", "space_group": "Immm", "property": "Mössbauer parameters", "of": {"nucleus": "99Ru"}, "method": {"name": "r²SCAN", "program": "our DFT code", "known_error": "In our tests its isomer shifts missed 11 measured ones by 0.06 mm/s on average, of a range of 1.9."}, "notes": ["The parameters are for atoms at rest. Velocities are for the γ ray of 89.4 keV. The coupling is eQVzz, for the excited level's tabulated quadrupole moment Q of +231 mb (Stone, IAEA, INDC(NDS)-0833, 2021).", "The isomer shift is against Ru metal, from the density at the nucleus by a straight line that is fitted to the measured shifts of 11 sites. Four of those are complex ions, which we calculated in salts of our own choice. We haven't compared this nucleus's calculated couplings with measured ones."], "values": {"sites": {"Ru": {"isomer_shift_mm_per_s": -0.18, "quadrupole_coupling_mm_per_s": -0.97, "Vzz_1e21_V_per_m2": -12.5, "asymmetry": 0.4, "Vzz_axis": "along a"}}}, "structure": {"cell": {"a": 4.711, "b": 4.778, "c": 8.956}, "sites": [["Y", "4i", 0, 0, 0.3148], ["Ru", "2b", 0, 0.5, 0.5], ["Zn", "4g", 0, 0.2494, 0]], "relaxed_in": "r²SCAN", "starting_structure": "a calculated one from the Alexandria database"}, "ground_state": {"method": "r²SCAN", "program": "our DFT code", "energy_above_hull_meV_per_atom": 41, "magnetic_order": "none"}, "repeats": [{"of": "a Mössbauer calculation", "report": ["Mössbauer parameters of ⁹⁹Ru, by VASP in r²SCAN, for the crystal at rest and without moments. Every atom is held where it was in our DFT code's calculation of the quadrupole splitting.", "Ru: quadrupole coupling eQVzz −1.05 mm/s, from Vzz = −13.6 along a and η = 0.32.", "Vzz is in 10²¹ V/m², and the coupling is for Q = +231 mb, which is the excited level's.", "By ABINIT in r²SCAN, with every atom held where it was in our DFT code's calculation, the isomer shift of ⁹⁹Ru is −0.21 mm/s at Ru. ABINIT freezes the core electrons, so it has a straight-line calibration of its own, which misses 11 measured sites by 0.06 mm/s on average.", "ABINIT's shift is for our DFT code's structure, and comes from a line of its own, fitted to nearly the same measured crystals. The number of sites follows from the structure, which the repeat holds, so it isn't checked."]}], "notes_on_the_results": {"notes": ["By Löwdin's projections, Ru's d orbitals hold 7.74 electrons, and dxy + dx²−y² − (dxz + dyz)/2 − dz² is +0.06, with z along the axis of Vzz. These counts move charge from anions to cations, so they compare only between sites with like neighbours, and to about 0.03 electron. A positive imbalance makes Vzz more positive, but uneven p orbitals, which aren't counted, often outweigh it."]}, "run_times": {"this_property": ["Our DFT code, r²SCAN single point with electric field gradients (5 atoms, 3,888 k-points): 14 s on 16 vCPUs (AMD EPYC).", "Our DFT code, r²SCAN single point with electric field gradients (5 atoms, 2,000 k-points): 36 s on 4 vCPUs (Intel Xeon).", "Our DFT code, r²SCAN single point (5 atoms, 864 k-points): 28 s on 4 vCPUs (Intel Xeon).", "Together these used 8.0 vCPU-minutes."]}}